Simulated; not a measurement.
{"title": "Infrared bands before and after a step. SiHCl₃(g) → SiCl₃* + H*, at the two atoms of one dimer (bare Ge and bare Ge) on Si(001)-2×1", "sort": "dissociative adsorption", "process": "epitaxy on Si from the vapour, or its doping, pretreatment or contamination", "equation": "SiHCl₃(g) → SiCl₃* + H*", "surface": "Si(001)-2×1: rows of dimers, eight to a cell. It is clean. The site is the two atoms of one dimer (Ge and Ge), which are bare. In the equation, * marks a group on the surface.", "molecules": ["trichlorosilane"], "series": [{"series": "dissociative adsorption, as the reaction changes (crystal: Si; face: (001)-2×1; cover of the other sites: none; at the two atoms of one dimer (bare Ge and bare Ge))", "what_changes": "the reaction", "here": "SiHCl₃(g) → SiCl₃* + H*"}, {"series": "dissociative adsorption, as the site's atoms change (reaction: SiHCl₃(g) → SiCl₃* + H*; crystal: Si; face: (001)-2×1; cover of the other sites: none; site: the two atoms of one dimer)", "what_changes": "the site's atoms", "here": "at the two atoms of one dimer (bare Ge and bare Ge)"}, {"series": "dissociative adsorption, as the cover of the other sites changes (reaction: SiHCl₃(g) → SiCl₃* + H*; crystal: Si; face: (001)-2×1; at the two atoms of one dimer (bare Ge and bare Ge))", "what_changes": "the cover of the other sites", "here": "none"}, {"series": "dissociative adsorption, as the site changes (reaction: SiHCl₃(g) → SiCl₃* + H*; crystal: Si; face: (001)-2×1; cover of the other sites: none; site's atoms: Ge and Ge)", "what_changes": "the site", "here": "at the two atoms of one dimer (bare Ge and bare Ge)"}], "method": {"structures": "The slab has 7 atomic layers, and was built at the bulk's r²SCAN+rVV10 lattice constants. Its lowest two layers are held, as is the underside's ending of H. The top's reconstruction and cover were chosen, and weren't tested against others. A learned potential (or in a few steps a rule) proposed the step's product, and r²SCAN+rVV10 in our DFT code relaxed it and the surface before the step. Lower forms may exist. The periodic cell is 15.37 by 15.37 Å at 90°, with about 10 Å of vacuum along z. For this record each method relaxed all but the 64 held atoms again, in that same cell, by our quasi-Newton optimiser on VASP's forces, to 0.015 eV/Å unless a doubt says otherwise.", "dft": "Plane-wave PAW DFT in VASP 6.6.1, with a cutoff of 520 eV, the single k-point (0.25, 0.25), Gaussian smearing of 0.02 eV, a dipole correction, and no spin unless a note says so. A value is r²SCAN+rVV10's unless it names another method.", "vibrations": "Each method's force constants are from central differences of its forces, at ±0.03 Å, or ±0.015 Å for an H on C, N, O, F or another H. Only the atoms whose positions are listed move: the added and the reacting groups, some other groups whose bond to H the step stretches, shortens or turns, and some of the atoms that hold them. The others are held in place, and atoms that a translation of the slab relates share their constants.", "bands": "A band gathers nearby modes with one assignment, and gives their summed intensity and their mean wavenumber, weighted by the intensities of r²SCAN+rVV10's modes. Another method's modes, and those with every moving H replaced by D, are matched by overlap, and left out where that is poor. Modes under 300 cm⁻¹ aren't given, nor the slab's own, nor most that are dark because like groups move out of phase. A band's coupling is the kinetic energy that the held neighbours would have as free masses, as a share of its own. It's stated from 4%, where the band is less sure, and the band is left out from 8%, or from 30% for a ligand's own motion. Some that are given still lie among the slab's own phonons, and would mix with them.", "assignments": "Our code makes the assignments, by each bond's share of the potential energy and the bends' kinetic energies. Shares are rough for bends, and for bonds in a ring or a bridge, so a name with a share under half is unsure too. “On” lists a group's bonded neighbours, and a dash says nothing of a bond's order. Symmetric and antisymmetric compare a bridge's bonds to like atoms, and otherwise the like bonds of the atom that is named first. A force constant is the Cartesian one between the bond's two atoms, along the bond, and not a valence one.", "intensities": "An intensity is the usual double-harmonic one, per mole of cells, for only the named directions of the field. The normal one is from the slope of the whole cell's dipole, so it includes the slab's screening, and is that for a field in the vacuum. That slope is found from the forces in fields of ±0.1 V/Å. The in-plane one sums both directions, from PBEsol's Born charges by perturbation theory, with no dipole correction. These are rough on so few k-points, and what their sum misses zero by is taken off the slab's own heavy atoms. ", "anharmonicity": "“With anharmonicity” is an estimate for stretches of H, which takes each bond as a Morse oscillator whose exponent is from DFT's forces at ±0.06 Å, with one exponent for all of a carbon's H. It's rough for hydrogen-bonded groups."}, "known_errors": ["Against 31 measured bands of groups on semiconductors, r²SCAN+rVV10's wavenumbers (with anharmonicity for stretches of H, and otherwise harmonic) are a median 0.6% off, or 12 cm⁻¹, with 12 too high. 30 are within 6%, and the worst is 7% off. Of 23 differences of 20 cm⁻¹ or more between like bands, 23 have the right sign, and their median error is 30%. That passed our marks, which were a median of 2.5%, nine in ten within 6%, four signs in five, and differences to 50%.", "Intensities weren't checked on surfaces. In 21 measured bands of 8 small gases, r²SCAN+rVV10's are a median 18% off, and lie between 0.7 and 1.6 times the measured ones, which are themselves unsure by 10 to 20%.", "On 10 structures, letting one more shell of atoms move moved the bands above 1200 cm⁻¹ by a median of under 0.1% (at most 0.9%), and moved or split the lower ones by a median 0.7% (at most 7.4%). The former's intensities of over 10 km/mol changed by a median of under 1% (at most 87%).", "On 10 structures, a cutoff of 800 eV with finer grids (or on a metal a finer k-mesh and semicore shells) moved the bands above 1200 cm⁻¹ by a median 0.4% (at most 0.9%), and moved or split the lower ones by a median 0.2% (at most 2.1%). The former's intensities of over 10 km/mol changed by a median 3% (at most 25%).", "Wavenumbers are unscaled, and are for this one structure at rest, with its periodic images moving in phase. Overtones, Fermi resonances, line widths, temperature, other conformers and sites, and coupling to groups that are held are all left out."], "after_the_step": {"moving_atoms": "Ge₂SiHCl₃", "modes_given": "6 of 21", "bands": [{"assignment": "Ge–H stretch of GeH on Ge and two Si", "at": "Ge11", "modes": 1, "harmonic_per_cm": {"r²SCAN+rVV10": 2078, "rev-vdW-DF2": 1981, "PBEsol": 2011}, "with_anharmonicity_per_cm": 1998, "harmonic_with_D_per_cm": 1479, "normal_intensity_km_per_mol": {"r²SCAN+rVV10": 14, "rev-vdW-DF2": 14, "PBEsol": 12}, "in_plane_intensity_km_per_mol": {"PBEsol": 11}, "bond_Å": {"r²SCAN+rVV10": 1.538, "rev-vdW-DF2": 1.554, "PBEsol": 1.547}, "force_constant_eV_per_Å2": 15.3}, {"assignment": "antisymmetric Si–Cl stretch of Cl on Si", "at": "Cl146 Cl147 Cl148", "modes": 2, "harmonic_per_cm": {"r²SCAN+rVV10": 567, "rev-vdW-DF2": 539, "PBEsol": 558}, "range_per_cm": [558, 579], "by_field_per_cm": {"normal": 558, "in_plane": 567}, "harmonic_with_D_per_cm": 567, "normal_intensity_km_per_mol": {"r²SCAN+rVV10": 28, "rev-vdW-DF2": 30, "PBEsol": 26}, "in_plane_intensity_km_per_mol": {"PBEsol": 280}, "bond_Å": {"r²SCAN+rVV10": 2.045, "rev-vdW-DF2": 2.066, "PBEsol": 2.052}, "force_constant_eV_per_Å2": 14.7}, {"assignment": "bend of GeH on Ge and two Si", "at": "Ge11", "modes": 2, "harmonic_per_cm": {"r²SCAN+rVV10": 559, "rev-vdW-DF2": 533, "PBEsol": 533}, "range_per_cm": [550, 564], "harmonic_with_D_per_cm": 400, "normal_intensity_km_per_mol": {"r²SCAN+rVV10": 0.3, "rev-vdW-DF2": 0.3, "PBEsol": 0.1}, "in_plane_intensity_km_per_mol": {"PBEsol": 540}}, {"assignment": "symmetric Si–Cl stretch of Cl on Si", "at": "Cl146 Cl147 Cl148", "share_percent": 60, "mixed_with": "Ge–Si stretch of Si on three Cl and Ge (28%)", "modes": 1, "harmonic_per_cm": {"r²SCAN+rVV10": 514, "rev-vdW-DF2": 492, "PBEsol": 502}, "harmonic_with_D_per_cm": 514, "normal_intensity_km_per_mol": {"r²SCAN+rVV10": 31, "rev-vdW-DF2": 26, "PBEsol": 33}, "in_plane_intensity_km_per_mol": {"PBEsol": 210}, "bond_Å": {"r²SCAN+rVV10": 2.051, "rev-vdW-DF2": 2.072, "PBEsol": 2.057}, "force_constant_eV_per_Å2": 14.1}], "agreement": "rev-vdW-DF2's wavenumbers lie a mean 4.6% below r²SCAN+rVV10's, and it agrees on the order of 2 of 2 pairs of bands 20 to 200 cm⁻¹ apart. PBEsol's wavenumbers lie a mean 2.9% below r²SCAN+rVV10's, and it agrees on the order of 2 of 2 pairs of bands 20 to 200 cm⁻¹ apart.", "positions_Å": "Ge11 8.27 7.69 13.75; Ge12 10.76 7.69 13.74; Si145 11.76 7.70 15.87; Cl146 11.19 6.06 16.95; Cl147 11.23 9.39 16.90; Cl148 13.81 7.68 15.74; H149 7.81 7.69 15.22"}, "difference_spectrum": {"about": "r²SCAN+rVV10's harmonic spectrum of the moving groups alone, after the step less before, for a field along the normal, with Gaussian lines 20 cm⁻¹ wide at half height. These are its largest peaks above 950 cm⁻¹ that come from the bands given, each as the km/mol of one line of the same height. A band that only shifts makes a loss beside a gain, though one of the two can be too low or too weak to be listed. Gases aren't included. Nor are any groups that were held, whose intensities can change by as much or more, as an adsorbate screens or turns them.", "peaks": [{"per_cm": 2078, "gain": 14, "mostly": "Ge–H stretch of GeH on Ge and two Si"}]}, "notes": ["No bands were calculated before the step, where the reacting site has only bare atoms."], "run_times": ["r²SCAN+rVV10 relaxation in VASP, after a rough warm-up in PBEsol (149 atoms): 978 s on 32 vCPUs (Intel Xeon).", "r²SCAN+rVV10 force constants and dipole derivatives by finite differences in VASP, after a rough warm-up in PBEsol, 2 runs (149 atoms): 10,083 to 11,857 s each on 32 vCPUs (AMD EPYC).", "r²SCAN+rVV10 forces in two fields along the normal in VASP, after a rough warm-up in PBEsol (149 atoms): 1,295 s on 32 vCPUs (AMD EPYC).", "rev-vdW-DF2 relaxation in VASP, after a rough warm-up in PBEsol (149 atoms): 2,428 s on 16 vCPUs (Intel Xeon).", "rev-vdW-DF2 force constants and dipole derivatives by finite differences in VASP, after a rough warm-up in PBEsol (149 atoms): 15,447 s on 16 vCPUs (AMD EPYC).", "rev-vdW-DF2 forces in two fields along the normal in VASP, after a rough warm-up in PBEsol (149 atoms): 1,602 s on 16 vCPUs (Intel Xeon).", "PBEsol relaxation in VASP, after a rough warm-up in PBEsol (149 atoms): 774 s on 16 vCPUs (Intel Xeon).", "PBEsol force constants and dipole derivatives by finite differences in VASP, after a rough warm-up in PBEsol (149 atoms): 8,067 s on 16 vCPUs (Intel Xeon).", "PBEsol Born charges by perturbation theory in VASP, after a rough warm-up in PBEsol (149 atoms): 3,372 s on 16 vCPUs (Intel Xeon).", "PBEsol forces in two fields along the normal in VASP, after a rough warm-up in PBEsol (149 atoms): 781 s on 16 vCPUs (Intel Xeon)."]}